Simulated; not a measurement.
{"formula": "Cu2AuGa", "space_group": "Pmmn", "property": "orbital make-up of the electronic states", "method": {"name": "r²SCAN, with Löwdin's projections of the states", "program": "our DFT code", "known_error": "In our tests on 61 crystals, our DFT code and VASP agreed within 0.05 eV on a centre and 1 point on a share nine times in ten, but another choice of orbitals often changes a share by 10 to 60% of itself, and typically moves a centre by 0.1 eV, or by 0.3 for an early metal's d and 0.7 for a metal's p."}, "notes": ["Our DFT code projects the states on free atoms' orbitals, made orthogonal by Löwdin's method, and our own script averages over energy, so counts and shares are approximate.", "A shell's centre is the mean energy of the middle 80% of its filled states, over all its element's atoms, and its marks are the means around their 10% and 90% points. Its count includes its share of the bonds, so a formally empty shell has one too.", "Energies are from the Fermi level, and states are counted down to −12 eV, or −17 for Ga 4s and Ga 4p. A shell may have gaps between its marks, so its centre is a mean and needn't be a level. Weight in a distant band can pull a mark far out, and the centre too.", "Densities of states are of both spins, and are converged to about 5%, except beside narrow peaks and in dips. Those at the Fermi level are averaged over about 0.1 eV, so beside a steep edge they take in its tail.", "The rest of the states lies in shells that aren't named, such as most elements' outer s, or in no orbital, as between the atoms. Most metals' empty p shells aren't projected on, so their neighbours' counts and shares take in part of that weight.", "These states are calculated without spin–orbit coupling, which would split Au 5d."], "structure": {"origin_choice": 2, "cell": {"a": 4.28, "b": 5.405, "c": 4.773}, "sites": [["Cu", "4e", 0.25, 0.005, 0.1507], ["Au", "2a", 0.25, 0.25, 0.6498], ["Ga", "2b", 0.25, 0.75, 0.6928]], "relaxed_in": "r²SCAN", "starting_structure": "a calculated one from the Open Quantum Materials Database"}, "values": {"filled_shells": {"Cu 3d": {"electrons_per_atom": 9.8, "centre_eV": -3.07, "lower_mark_eV": -4.6, "upper_mark_eV": -2.2}, "Au 5d": {"electrons_per_atom": 9.6, "centre_eV": -5.38, "lower_mark_eV": -6.7, "upper_mark_eV": -2.9}, "Ga 4s": {"electrons_per_atom": 1.4, "centre_eV": -7.11, "lower_mark_eV": -9.9, "upper_mark_eV": -1.3}, "Ga 4p": {"electrons_per_atom": 2.7, "centre_eV": -4.14, "lower_mark_eV": -7.6, "upper_mark_eV": -0.6}}, "states_at_the_fermi_level_per_eV_per_atom": 0.3, "mean_states_per_eV_per_atom_in_ranges_from_the_fermi_level": {"−1.5 to 0 eV": 0.34, "−0.3 to 0 eV": 0.31, "0 to 0.3 eV": 0.28, "0 to 1.5 eV": 0.23}, "shares_at_the_fermi_level_percent": {"Ga 4p": 36, "Cu 3d": 18, "Ga 4s": 9, "Au 5d": 8, "the rest": 29}, "states_at_the_fermi_level_per_eV_per_atom_of_its_element": {"Cu 3d": 0.11, "Au 5d": 0.1, "Ga 4s": 0.11, "Ga 4p": 0.44}}, "ground_state": {"method": "r²SCAN", "program": "our DFT code", "energy_above_hull_meV_per_atom": 6, "magnetic_order": "none"}, "notes_on_the_results": {"notes": ["Within 1.5 eV of the Fermi level the density of states, per eV and atom and averaged over about 0.1 eV, is highest (0.39) at −1.30 eV. Within 1.5 eV of the Fermi level it is lowest (0.20) at +0.70 eV."]}, "run_times": {"this_property": ["Our DFT code, r²SCAN single point with density of states (8 atoms, 448 k-points, 2,520-point k-mesh for the density of states): 22 s on 16 vCPUs (AMD EPYC)."]}}